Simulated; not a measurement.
{"formula": "Na3Cr2NpSe6", "space_group": "C2/m", "property": "magnetic ground state among collinear orders", "method": {"name": "r²SCAN", "program": "dft", "known_error": "On compounds of Ce, Yb and the actinides in our tests, it told rightly whether a magnet has a net moment or is an antiferromagnet in 29 of 41, and gave moments to 30 of 43 that have no magnetic order."}, "notes": ["The moments are spins alone, and a site's is that within a sphere whose radius is about 0.4 of its atom's shortest bond.", "A label such as Se1 counts that element's sites, in the structure's order.", "The values with spin–orbit coupling rest on a further run, with no atom moved and the spins started along c. All the others leave it out. A small change in an actinide's spin doesn't show that the coupling matters little.", "A partly filled 5f shell has several states in r²SCAN, and a calculation can end in one that is up to 0.1 eV per atom above the lowest, with another gap and another ranking of the magnetic orders.", "The moments on neptunium are the spins alone, without the orbital moment, which opposes the spin and is usually as large or larger. The real moments on neptunium, and their order, may be quite different, or they may vanish.", "The fillings of the 5f orbitals in these states weren't compared, so some of the difference between them may not be a coupling of the spins.", "r²SCAN puts the filled 5f levels of neptunium too high and the empty ones too low, so the real gap may be much wider than r²SCAN's.", "With spin–orbit coupling a gap in r²SCAN is usually too narrow, so it needn't be nearer the real one than the gap without."], "caution": "Some of these results are doubtful; see the notes after them.", "structure": {"cell": {"a": 6.742, "b": 11.68, "c": 7.3, "beta": 108.2}, "sites": [["Na", "2a", 0, 0, 0], ["Na", "4g", 0, 0.3407, 0], ["Cr", "4h", 0, 0.1674, 0.5], ["Np", "2d", 0, 0.5, 0.5], ["Se", "4i", 0.2087, 0, 0.7154], ["Se", "8j", 0.2454, 0.1821, 0.2846]], "relaxed_in": "r²SCAN", "starting_structure": "a calculated one from the Alexandria database"}, "values": {"magnetic_order": "ferromagnetic", "kind_of_order_is_decided_in_this_method": true, "net_moment_μB_per_formula_unit": 10.0, "magnetisation_T": 0.43, "site_moments_μB": {"Cr": 3.1, "Np": 3.59, "Se1": -0.09, "Se2": -0.1}, "with_spin_orbit": {"sizes_of_spin_moments_μB": {"Cr": 3.11, "Np": 3.42}, "net_spin_moment_μB_per_formula_unit": 9.87}, "without_it_on_the_same_k_points": {"sizes_of_spin_moments_μB": {"Cr": 3.1, "Np": 3.59}, "net_spin_moment_μB_per_formula_unit": 10.0}, "list_of_orders": [{"order": "parallel spins", "energy_meV_per_magnetic_atom": 0}, {"order": "spins opposed in half of the Cr–Cr pairs at 3.87 Å, 1/3 of the Cr–Np pairs at 3.88 Å and none of the Cr–Cr pairs at 3.90 Å", "energy_meV_per_magnetic_atom": 32}, {"order": "spins opposed in half of the Cr–Cr pairs at 3.87 Å, 1/3 of the Cr–Np pairs at 3.88 Å and all of the Cr–Cr pairs at 3.90 Å", "energy_meV_per_magnetic_atom": 38}, {"order": "spins opposed in all of the Cr–Cr pairs at 3.87 Å, 1/3 of the Cr–Np pairs at 3.88 Å and none of the Cr–Cr pairs at 3.90 Å", "energy_meV_per_magnetic_atom": 41}, {"order": "Cr opposed to Np (spins opposed in none of the Cr–Cr pairs at 3.87 Å, all of the Cr–Np pairs at 3.88 Å and none of the Cr–Cr pairs at 3.90 Å)", "energy_meV_per_magnetic_atom": 64}]}, "ground_state": {"method": "r²SCAN", "program": "dft", "energy_above_hull_meV_per_atom": 35}, "notes_on_the_results": {"notes": ["By their coarse meshes of k-points, the list's energies can be several meV off.", "This is the lowest state found from 17 collinear starts. The list's distances and energies, per Cr or Np atom, are from rougher runs with fewer k-points, on the structure relaxed from parallel spins. With the two compared states relaxed and with the full k-points, the best other state of short period (spins opposed in half of the Cr–Cr pairs at 3.87 Å, 1/3 of Cr–Np at 3.88 Å and all of Cr–Cr at 3.90 Å) lies 36 meV per Cr or Np atom higher. An order that turns over less often, as with two layers up and two down, or unevenly, as with one spin in four, lies closer to parallel spins, at +32 meV per Cr or Np atom in the rougher runs, but isn't counted as the best other state. The list leaves out further states, from +42 up. In the list, the state at +64 is a metal."]}}